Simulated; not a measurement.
{"formula": "In2O3", "space_group": "Pbcn", "property": "surface energy and band edges", "of": {"face": "(0 0 1)", "termination": "half a plane of O, with O at 0.82 Å and In at 1.24 Å beneath it as cut"}, "method": {"name": "r²SCAN on a slab, with HSE06 for the band edges that are marked so", "program": "dft", "known_error": "In our tests on ten faces, ionisation energies were on average 0.4 eV off in HSE06 and 0.8 in r²SCAN, and up to 1.1 and 1.7 too low (MgO), and seven faces' affinities 0.3 and 0.4 eV off on average, and up to 0.9 and 1.2; the surface energy is untested."}, "notes": ["The band edges are the crystal's own, and leave out the face's states in the gap.", "The cut leaves half of one plane on each side, and a face that ends in a whole plane can have very different values.", "The cut breaks 18.2 In–O (2.14 to 2.22 Å) bonds per nm², for the two new faces together.", "The slab is bare and stoichiometric. A learned potential (PET-OMat) chose its cut and starting positions, from which r²SCAN relaxed it, with its middle held. A reconstruction may have been missed.", "The remaining notes are on the crystal's structure and ground state.", "The gap of an oxide of Zn, Cd, In or tetravalent Sn in r²SCAN is often half the real one."], "caution": "Some of these results are doubtful; see the notes after them.", "values": {"surface_energy_J_per_m2": 1.53, "ionisation_energy_eV": 7.07, "electron_affinity_eV": 5.49, "ionisation_energy_hse06_eV": 7.75, "electron_affinity_hse06_eV": 5.27, "gap_at_face_eV": 1.04, "filled_surface_states_above_valence_top_eV": 0.54, "tensile_surface_stress_averaged_over_directions_N_per_m": 2.2, "outer_atoms_move_out_from_slab_middle_A": {"O": -0.19}}, "measured": ["Measured on In2O3 (Ia-3): electron affinity 4.5 eV.", "Measured on In2O3 (Ia-3): ionisation energy 8.15 eV."], "structure": {"cell": {"a": 7.974, "b": 5.516, "c": 5.611}, "sites": [["In", "8d", 0.1146, 0.2475, 0.0288], ["O", "4c", 0, 0.9573, 0.25], ["O", "8d", 0.1508, 0.3903, 0.3955]], "relaxed_in": "r²SCAN", "starting_structure": "a calculated one from the Materials Project", "slab": {"atoms": 120, "thickness_A": 16.8, "surface_cell": {"a": 7.97, "b": 11.03, "gamma": 90.0}}}, "ground_state": {"method": "r²SCAN", "program": "dft", "energy_above_hull_meV_per_atom": 39, "magnetic_order": "none"}, "notes_on_the_results": {"notes": ["Relaxing forms new In–O bonds of 2.36 Å in place of severed ones.", "It moves O atoms by up to 1.1 Å, so the values are of a face that has rearranged, and may no longer end as it was cut.", "The surface stress isn't converged with thickness: a thinner slab gives 0.7 N/m.", "The remaining notes are on the crystal's structure and ground state.", "The crystal lies 39 meV per atom above another structure of this formula, a measured one (COD 2310009) in space group Ia-3."]}, "run_times": {"this_property": ["The learned potential PET-OMat, first guess at the structure, which DFT may not use (20 atoms): 12 s on 4 vCPUs (AMD EPYC).", "The learned potential PET-OMat, screening and relaxations of candidate slabs, 3 runs (at most 128 atoms): from 93 s (1 face) to 7.1 min (13 faces) on 16 vCPUs (AMD EPYC), summing to 11 min.", "r²SCAN relaxation in a fixed cell, 6 runs (cell with vacuum): from 16 s (40 atoms, 9 k-points, 4 steps) to 2.1 min (120 atoms, 6 k-points, 7 steps) on 16 vCPUs (AMD EPYC), summing to 4.7 min.", "r²SCAN single point, 5 runs: from 9 s (20 atoms, 4×4×4 k-mesh) to 33 s (40 atoms, 16 k-points, cell with vacuum) on 4 vCPUs (AMD EPYC), summing to 1.8 min.", "r²SCAN single point, 7 runs: from 16 s (40 atoms, 72 k-points) to 1.7 min (120 atoms, 12 k-points, cell with vacuum) on 16 vCPUs (AMD EPYC), summing to 4.7 min.", "r²SCAN single point with band energies, 3 runs (cell with vacuum): from 59 s (60 atoms, 20 k-points, bands at 29 k-points) to 3.1 min (120 atoms, 12 k-points, bands at 14 k-points) on 16 vCPUs (AMD EPYC), summing to 5.2 min.", "r²SCAN single point with band energies, 2 runs (20 atoms, bands at 1 k-point): 5 s (32 k-points) and 5 s (36 k-points) on 4 vCPUs (AMD EPYC).", "HSE06 single point with band energies (20 atoms, 32 k-points, bands at 2 k-points): 29 s on 16 vCPUs (AMD EPYC).", "HSE06 single point, 2 runs (40 atoms, 9 k-points, cell with vacuum): 5.0 to 6.7 min each on 16 vCPUs (AMD EPYC).", "HSE06 single point (80 atoms, 6 k-points, cell with vacuum): 28 min on 32 vCPUs (AMD EPYC).", "Together these used 25 vCPU-hours.", "These runs were for 3 cuts of its faces together."]}}